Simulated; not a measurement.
{"formula": "ScPdGa", "space_group": "Pnma", "property": "Raman spectrum", "method": {"name": "harmonic modes at Γ, from force constants by perturbation theory in r²SCAN", "program": "The DFT code, with our own scripts for the modes and their symmetries", "known_error": "In our tests on 8 metals, half of 23 measured Raman lines were met within 2.1%, but three were 13 to 15% off."}, "notes": ["The lines' areas aren't calculated.", "The k-points can move a metal's low modes far: in our tests a denser mesh raised one by half in one metal, and made a large imaginary one real in another."], "caution": "Some of these results are doubtful; see the notes after them.", "structure": {"cell": {"a": 6.279, "b": 4.373, "c": 7.534}, "sites": [["Sc", "4c", -0.0088, 0.25, 0.2172], ["Pd", "4c", 0.23, 0.25, 0.5877], ["Ga", "4c", 0.299, 0.25, 0.9189]], "relaxed_in": "r²SCAN", "starting_structure": "a calculated one from the Materials Project"}, "values": {"lines_allowed_by_symmetry": 18, "strongest_line_cm-1": null, "strongest_line_percent_of_area": null, "strongest_line_efficiency_1e-9_per_cm_per_sr": null, "total_efficiency_1e-9_per_cm_per_sr": null, "lines": [{"frequency_cm-1": 58, "symmetry": "Ag", "kinetic_energy_and_motion": "Ga 50%, Pd 36%"}, {"frequency_cm-1": 88, "symmetry": "B3g", "kinetic_energy_and_motion": "Pd 68%, Ga 32%"}, {"frequency_cm-1": 91, "symmetry": "B1g", "kinetic_energy_and_motion": "Pd 57%, Ga 37%"}, {"frequency_cm-1": 92, "symmetry": "Ag", "kinetic_energy_and_motion": "Pd 89%"}, {"frequency_cm-1": 100, "symmetry": "Ag", "kinetic_energy_and_motion": "Ga 50%, Pd 39%"}, {"frequency_cm-1": 105, "symmetry": "B2g", "kinetic_energy_and_motion": "Pd 78%, Ga 21%"}, {"frequency_cm-1": 130, "symmetry": "B2g", "kinetic_energy_and_motion": "Pd 50%, Ga 40%"}, {"frequency_cm-1": 146, "symmetry": "B2g", "kinetic_energy_and_motion": "Ga 63%, Pd 33%"}, {"frequency_cm-1": 147, "symmetry": "B1g", "kinetic_energy_and_motion": "Sc 67%, Pd 25%"}, {"frequency_cm-1": 157, "symmetry": "Ag", "kinetic_energy_and_motion": "Sc 97%"}, {"frequency_cm-1": 163, "symmetry": "B3g", "kinetic_energy_and_motion": "Sc 97%"}, {"frequency_cm-1": 168, "symmetry": "B2g", "kinetic_energy_and_motion": "Sc 40%, Pd 37%, Ga 24%"}, {"frequency_cm-1": 202, "symmetry": "Ag", "kinetic_energy_and_motion": "Sc 68%, Ga 28%"}, {"frequency_cm-1": 209, "symmetry": "B2g", "kinetic_energy_and_motion": "Sc 64%, Ga 35%"}, {"frequency_cm-1": 217, "symmetry": "Ag", "kinetic_energy_and_motion": "Ga 69%, Pd 30%"}, {"frequency_cm-1": 218, "symmetry": "B3g", "kinetic_energy_and_motion": "Ga 66%, Pd 31%"}, {"frequency_cm-1": 242, "symmetry": "B1g", "kinetic_energy_and_motion": "Ga 55%, Sc 27%, Pd 18%"}, {"frequency_cm-1": 265, "symmetry": "B2g", "kinetic_energy_and_motion": "Sc 82%, Ga 18%"}], "optical_modes_by_where_symmetry_allows_them": {"Raman": "6Ag + 3B1g + 6B2g + 3B3g", "infrared": "5B1u + 2B2u + 5B3u", "neither Raman nor infrared": "3Au"}}, "ground_state": {"method": "r²SCAN", "program": "dft", "energy_above_hull_meV_per_atom": 0, "magnetic_order": "none"}, "notes_on_the_results": {"notes": ["In r²SCAN the crystal has no gap, so any laser would be in resonance.", "A separate calculation of its harmonic spectrum, by frozen waves, found no imaginary mode at its own wavevectors.", "The remaining notes are on the crystal's structure and ground state.", "Learned potentials relaxed some other structures of this formula and put them higher, and DFT didn't calculate them, so one may still be lower."]}, "run_times": {"this_property": ["r²SCAN DFPT Γ-point phonons with their ground state (12 atoms, 420 k-points): 32 min on 16 vCPUs (AMD EPYC)."]}}